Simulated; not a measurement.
{"film": "amorphous In–Ga–Zn oxide (In:Ga:Zn = 4:1:1)", "defect": "one F in place of an O", "series": "F atoms in place of O in amorphous In–Ga–Zn oxide (In:Ga:Zn = 4:1:1), from site to site", "method": "Plane-wave PAW DFT in our DFT code, at the one k-point (¼, ¼, ¼) and at the film's own fixed lattice. r²SCAN found the structures, with the middle of a smooth cutoff at 330 eV in the searches and then at 540 eV. HSE06, DD-PBE0 and HISS are single points at those structures, at 510 eV. DD-PBE0 has 1/ε∞ = 0.257 of exact exchange, by the film's calculated ε∞, and HISS is a double range-separated hybrid. An even number of electrons was relaxed without spin, and then tested for a lower magnetic state in r²SCAN, but not in the hybrids. \"HSE06, relaxed\" is no single point, but has each structure converged again in HSE06. At each charge DFT relaxed starting structures about the site. Where a first round of those gave a form of the wanted sort, with an even number of electrons, a learned potential proposed more. The lowest form of that sort was taken, which needn't be the lowest in the cell. Where hops were searched, it then settled, step by step, into any lower minimum that it reaches with its charge kept, either over less than 0.2 eV or, if that minimum is no hop away, by a way no higher than its lowest hop. The film wasn't annealed about it. At +1 it's the ion F⁻ at the chosen O's site, or within 2.5 Å of it. At −1, r²SCAN searched for a form that traps two further electrons on metals, of which one lies within 4.2 Å of that site or of the ion. Where there is none, or the level (+1/−1) lies over the conduction edge, it's a shallow donor as far as this search shows, and any such trap is at most metastable. Its starts had the ion at or beside its site, so that form and level are for an ion that has had no time to diffuse away. Parting into a neutral vacancy and a distant ion is often lower, and is estimated apart, where both were calculated. That adds the vacancy's formation energy to that of the added ion that is its cell's lowest in r²SCAN, with no interaction or barrier. Charge 0 wasn't searched, since all three traps of one electron that we tested gave it to the band in a larger cell. A formation energy has the Fermi level at the same method's conduction edge, counts F from ½F₂ and O from ½O₂ at rest, and has Kumagai and Oba's correction for a charge's images. A level (q/q′) is the Fermi level at which those charges' lowest forms tie. Unless they say otherwise, levels are counted from the same method's conduction edge in the perfect cell, with its atoms at rest, so a positive one is in the band. The valence edge is that cell's highest filled level, and a level under it means that the holes would rather be in the band. Two charges' forms may lie at different places, and what is calculated from both then includes the energy of that move. The edges are from a 2×2×2 mesh through Γ. Electrons that spread over more than a quarter of the atoms are the band's, and give no value. Atoms' charges and spins, lengths and harmonic wavenumbers are r²SCAN's, the last with all but the defect's own atoms held. A free energy adds the ideal gases, those atoms' modes and an O₂'s spin states, less the chosen O's three modes for each O of the film that those atoms include or replace, and no other change in the film's vibrations or edges. To see whether the glass itself had relaxed, each of r²SCAN's forms was undone and relaxed, which can miss a gain. A form one hop away wasn't, and may include one. It's the end of a hop that was recorded, and others may end lower. In, Ga and Zn count as bonded to O, F or N within 2.65, 2.35 and 2.5 Å, and to Cl within 0.35 more. Two anions are bonded within 2.1 Å, or 2.3 with Cl. A metal's count of O leaves out an added O₂. Its bond to O is broken or made if it passes that length by 0.15 Å on both sides. Coordinates are in Å from the middle of the defect's anions, or from the O that has most of a lone hole, as are a form's distances to the chosen site and to other forms. The film's change leaves out any atom that is added or taken out, with its bonds.", "film's_making": "The film is modelled by 7 cubic, periodic and stoichiometric cells of 174 atoms, with no surface and no hydrogen of their own. A learned potential cooled each from a melt, at 10 K/ps from 1,900 to 700 K, at no pressure. 1 more of this film's cells was dropped for beginning to crystallise. r²SCAN relaxed the cells to zero pressure, though a cube keeps a shear stress of about 1 GPa, and aged them: it put a vacancy (neutral, and +2) or a proton at each O, or a hydride beside each metal atom, relaxed, undid that and relaxed again, and kept any form that was over 0.04 eV lower with no O–O or metal–metal bond. A wider search can still find lower ones. A sputtered or ALD film isn't made so, and its structure may differ.", "known_errors": "At 30 sites of ten such defects in three compositions, r²SCAN's search was repeated with up to twice the starts and other random shakes. Of their 55 forms, 51 kept their energy within 0.05 eV. The other four differed by 0.3 to 0.5 eV (20 to 35% of r²SCAN's mean gap), two each way, so a search can miss a lower form. The two that fell were among the five traps beside F or Cl, so the level (+1/−1) may well be too high, there by 0.15 eV. In cells four times as large, relaxed again in r²SCAN at the lower cutoff and with no new search, 55 formation energies moved by 0.13 eV, and 39 levels by 0.12 (root mean squares; both about 9% of that gap). Those of charged added O, of two holes and of two trapped electrons moved by up to 0.5. At the same structures, 16 r²SCAN levels differed in VASP by 0.04 eV, and 47 formation energies by 0.08 (root mean squares; 3 and 6% of that gap). From each method's conduction edge, 27 two-electron levels of added O, and of N, F or Cl in an O's place, lay on average 0.60 eV higher in r²SCAN than in the RPA with G₀W₀'s edge, and 0.42 higher in HSE06 (20 and 14% of G₀W₀'s gap). DD-PBE0's and HISS's differed from the RPA's by 2 and 4% of it (root mean squares).", "lab_check": "No energy or level of this defect in an amorphous film was compared with a measurement, so those and their trends with composition are unchecked. In crystals, the enthalpies of making ZnF₂ and GaF₃ from their metals' oxides and F₂, with O₂ given off, were compared with measured ones, at 298 K and with r²SCAN's harmonic modes. HSE06's were 2.5% off (0.05 eV for each F; a root mean square), within our bar of 0.2 eV, r²SCAN's and DD-PBE0's 3%, and HISS's 6%. In crystalline In₂O₃ and ZnO, r²SCAN's search found no form that traps further electrons. That agrees with measured films of In₂O₃ and (Mg,Zn)O, in which F is a shallow donor, though most of their F gives no carrier. HSE06's gap of amorphous InGaZnO₄ is 21% under measured ones, and DD-PBE0's and HISS's are 8 to 9% over.", "cell": {"atoms": "In48 Ga12 Zn12 O102", "side_Å": 13.18, "film's_density_g/cm³": 6.37}, "site": "cell 3, site 166 (In2GaZn), an O that was chosen at random, apart from its cell's others", "that_O_in_the_perfect_film": {"its_metals_(and_how_many_O_each_has)": "Ga at 2.00 Å (5 O), Zn at 2.07 Å (5 O), In at 2.27 Å (6 O), In at 2.30 Å (6 O)", "Bader_charge_e": -1.33, "electron's_potential_energy_over_the_mean_at_O_eV": 0.46, "atoms_within_3.5_Å_of_it_xyz": "O 0.00 0.00 0.00; Ga -0.37 1.47 -1.30; Zn -1.89 0.01 0.84; In -0.49 -1.58 -1.56; In 1.94 0.92 0.80; O 1.22 2.25 -0.62; In 0.19 -1.85 1.89; O -2.05 1.77 -0.39; O -0.92 -0.05 2.59; O -2.43 -1.06 -0.90; O -0.24 -2.86 0.04; O -0.64 0.23 -2.79; O 1.96 -0.72 2.19; O 3.00 -0.65 -0.29; O 1.40 -1.53 -2.47"}, "cell's_gap_eV": {"r²SCAN": 1.34, "HSE06": 2.36, "DD-PBE0": 3.12, "HISS": 3.26, "HSE06, relaxed": 2.43}, "calculated_static_permittivity_in_the_correction": 14.0, "charges": [{"charge": "+1", "starting_structures": "25", "it_is": "a fluoride ion", "its_anions": [{"atom": "F", "its_metals_(and_how_many_O_each_has)": "Ga at 2.15 Å (4 O), In at 2.29 Å (5 O), In at 2.33 Å (5 O)", "Bader_charge_e": -0.81}], "from_the_chosen_site_Å": 0.12, "film's_change": {"furthest_move": "In by 1.39 Å", "move_over_0.5_Å": "2 In, 1 Ga, 1 Zn and 4 O", "bonds_broken": "1 In–O, 1 Ga–O and 2 Zn–O", "bonds_made": "3 In–O, 1 Ga–O and 2 Zn–O"}, "atoms_within_3.5_Å_xyz": "F 0.00 0.00 0.00; Ga -0.41 1.60 -1.38; In 2.02 0.79 0.72; In -0.38 -1.63 -1.62; O 1.27 2.10 -0.71; Zn -2.08 -1.02 1.25; O -2.25 -1.29 -0.78; O -2.04 1.84 -0.51; O -0.62 0.26 -2.72; O 0.53 -2.86 -0.22; O -0.92 -0.22 2.76; O 1.86 -0.92 2.10; O 2.97 -0.75 -0.42; O 1.45 -1.55 -2.62; O 1.55 1.81 2.54", "its_own_atoms'_wavenumbers_cm⁻¹": [323, 270, 212], "formation_energy_eV": {"r²SCAN": -1.92, "HSE06": -1.57, "DD-PBE0": -1.24, "HISS": -1.1, "HSE06, relaxed": -1.55}, "of_which_the_images'_correction_in_r²SCAN_eV": 0.08, "to_add_for_a_free_energy_eV": {"against": "1 bar of F₂ and 0.2 bar of O₂"}}, {"charge": "−1", "starting_structures": "33, of which 33 shared their charge with a band, or had no bond to hold it", "no_form": "r²SCAN found none here, and the hybrids weren't tried."}], "levels_from_the_conduction_edge_eV": "None was found: in r²SCAN no form kept further electrons at the defect, so there it's probably a shallow donor.", "formation_energy_of_this_site's_bare_vacancy,_before_any_settling_elsewhere,_by_charge_eV": {"+2": {"r²SCAN": 1.88, "HSE06": 2.08, "DD-PBE0": 2.76, "HISS": 3.17, "HSE06, relaxed": 2.15}}, "energy_of_filling_it_from_½F₂,_with_electrons_at_the_conduction_edge_eV": {"from charge +2 to +1": {"r²SCAN": -3.8, "HSE06": -3.65, "DD-PBE0": -4.0, "HISS": -4.27, "HSE06, relaxed": -3.71}}, "notes": ["At charge +1, this is the form into which it settled while its hops were searched, 0.03 eV under the first search's lowest in r²SCAN. ", "At charge +1, the film doesn't go back once the defect is undone, but in r²SCAN stays 0.15 eV over where it began."], "note_on_the_runs": "A run of rough relaxations has up to four, with the time of all and the steps of the longest.", "run_times": ["rough r²SCAN relaxations of a search, in our DFT code, 25 runs (174 atoms): 96 to 2,330 s each on 4 vCPUs (AMD EPYC, Intel Xeon).", "relaxations with a learned potential, and not DFT (174 atoms): 10 s on one shared H100.", "r²SCAN relaxation and single point, in our DFT code, 4 runs (174 atoms): 209 to 385 s each on 8 vCPUs (AMD EPYC, Intel Xeon).", "single points in HSE06, DD-PBE0, HISS, with the search for lower states, in our DFT code, 2 runs (174 atoms): 46 to 47 s each on one H100.", "HSE06 relaxation and single point, in our DFT code (174 atoms): 30 s on one H100.", "r²SCAN force constants by finite differences, in our DFT code, 3 runs (174 atoms): 184 to 402 s each on 8 vCPUs (AMD EPYC, Intel Xeon).", "the molecule F₂ in each method, with its modes, in our DFT code (2 atoms): 210 s on 8 vCPUs (Intel Xeon).", "the molecule O₂ in each method, in our DFT code (2 atoms): 58 s on one H200.", "HSE06 relaxation and single point, in our DFT code (174 atoms): 506 s on 16 vCPUs (AMD EPYC).", "rough r²SCAN relaxations of a search, in our DFT code (174 atoms): 46 s on 8 vCPUs (AMD EPYC).", "single points in HSE06, DD-PBE0, HISS, with the search for lower states, in our DFT code (174 atoms): 44 s on one H200.", "HSE06 relaxation and single point, in our DFT code (174 atoms): 23 s on one H200.", "single points in r²SCAN, HSE06, DD-PBE0, HISS, with the search for lower states, in our DFT code (174 atoms): 149 s on one H200.", "single points in HSE06, with the search for lower states, in our DFT code (174 atoms): 43 s on one H200."]}